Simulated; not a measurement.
{"series": "N in place of O, in a stack of amorphous HfO₂ between TiN(001) electrodes with 5.2 more O per nm², by its depth", "what_changes": "its depth", "about": "These values are gathered from the members' own records, and the series may have further members that aren't given here. A pair of members is compared in the methods that have both. The methods disagree on it if two put it in opposite orders, each by more than any stated margin, and it's otherwise too close to tell if one is within that margin. Signs are counted likewise. A percentage is null where the mean size is within the margin. Agreement between methods doesn't show that they're right.", "quantities": [{"quantity": "the formation energy at the electrode's Fermi level, with atoms from their elements, in eV", "methods_and_checks": ["Plane-wave PAW DFT, with waves that fade out about a cutoff of 510 eV and end at 561, a shifted 2×2×1 k-mesh and 0.2 eV of Gaussian smearing, extrapolated to none. The meta-GGA r²SCAN relaxed all the atoms, and so did the screened hybrid HSE06 for a defect that was put over 3.5 Å into the oxide. The other values, with the meta-GGA LAK's and the GGA PBEsol's, are single points on r²SCAN's structures. Each functional's last run had a search for lower electronic states, and a free spin unless a note says otherwise. A hybrid gives the oxide the widest gap of these, and is the least suited to the metal. Against 10 measured barriers for electrons, in stacks with stoichiometric interfaces, HSE06 was 1.34 eV off on average (42% of their size), mostly too low. That failed our check, as it did no better between like cases than predicting no change. Against 8 measured barriers for electrons, in stacks with oxidised interfaces, HSE06 was 0.80 eV off on average (25% of their size), mostly too low. That failed our check, as it did no better between like cases than predicting no change. A defect's shift of the barrier had the measured sign in 9 of 9 cases in HSE06, as a median over sites, though 7 of those medians were under 0.1 eV. No formation energy or size of a shift was checked. The members also differ in their sites' own bonding. The cell is neutral, so any charge on the defect comes from the electrodes, whose Fermi level sets it. Every value is for this cell's 8.6 × 10¹³ defects per cm², with no correction to a lone defect. Inside the oxide that density favours smaller charges, lowers a positive defect's levels and raises a negative one's. No value has vibrations or temperature. In r²SCAN this glass's bands lie about 0.3 eV higher in its middle than near its faces, which a charged defect feels, and which the given edges average out. "], "members": [{"member": "2.1 Å from the electrode's outer plane at interface 1, where O287 had one Hf and one Ti", "note": "The barrier's shift is this form's, and not the defect's in general. In r²SCAN another form is 0.06 eV higher, and at this cell's density shifts it by +0.03 eV instead of +0.29. The defect's forces on r²SCAN's structure reach 0.7 eV/Å in HSE06, so a relaxation of its own would lower that energy.", "HSE06": 4.11, "LAK": 4.33, "r²SCAN": 4.19, "PBEsol": 4.07}, {"member": "4.7 Å from the electrode's outer plane at interface 1, in the amorphous HfO₂, where O142 had three Hf", "note": "Its charge state is −1 in HSE06, LAK and r²SCAN. In HSE06 the bonding also changed over 5 Å from the defect (O239–Hf270), which is particular to this model, and the bands' shifts include that dipole.", "HSE06": 4.1, "LAK": 4.26, "r²SCAN": 4.14}, {"member": "9.5 Å from the electrode's outer plane at interface 1, in the amorphous HfO₂, where O158 had four Hf", "note": "Its charge state is −1 in HSE06, LAK and r²SCAN. In HSE06 and r²SCAN the bonding also changed over 5 Å from the defect (O152–Hf256), which is particular to this model, and the bands' shifts include that dipole.", "HSE06": 4.42, "LAK": 4.5, "r²SCAN": 4.45}], "agreement": {"margin": 0.05, "all methods": {"on_each_member's_sign": {"agree": 3, "disagree": 0}, "on_each_pair's_order": {"agree": 2, "disagree": 0, "too_close_to_tell": 1}}, "LAK against HSE06": {"on_each_member's_sign": {"agree": 3, "disagree": 0}, "on_each_pair's_order": {"agree": 2, "disagree": 0, "too_close_to_tell": 1}, "mean_difference": 0.153, "mean_absolute_difference_as_percent_of_the_mean_size": 3.6, "mean_absolute_difference_in_changes_between_members_as_percent_of_their_mean_size": 43.7}, "r²SCAN against HSE06": {"on_each_member's_sign": {"agree": 3, "disagree": 0}, "on_each_pair's_order": {"agree": 2, "disagree": 0, "too_close_to_tell": 1}, "mean_difference": 0.05, "mean_absolute_difference_as_percent_of_the_mean_size": 1.2, "mean_absolute_difference_in_changes_between_members_as_percent_of_their_mean_size": 15.6}}}]}